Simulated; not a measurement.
{"formula": "CaLa3Zn2", "space_group": "P4/mmm", "property": "magnetic ground state among collinear orders", "method": {"name": "r²SCAN", "program": "dft", "known_error": "On metals with no moment on V to Ni or in an f shell in our tests, it told rightly whether a magnet has a net moment or is an antiferromagnet in 4 of 7, gave moments to 7 of 18 that have no magnetic order, and made weak magnets' moments several times too large. Its competing phases and elements may have used any of our builds. Put on one zero, their energies agreed within 0.13 meV per atom in nine of ten, but about one magnetic run in fifty ended in another state."}, "notes": ["The moments are spins alone, and a site's is that within a sphere whose radius is about 0.4 of its atom's shortest bond.", "A label such as La1 counts that element's sites, in the structure's order."], "caution": "Some of these results are doubtful; see the notes after them.", "structure": {"cell": {"a": 3.829, "c": 12.829}, "sites": [["Ca", "1a", 0, 0, 0], ["La", "1d", 0.5, 0.5, 0.5], ["La", "2h", 0.5, 0.5, 0.2265], ["Zn", "2g", 0, 0, 0.3577]], "relaxed_in": "r²SCAN", "starting_structure": "a calculated one from the Alexandria database"}, "values": {"magnetic_order": "ferrimagnetic", "kind_of_order_is_decided_in_this_method": false, "net_moment_μB_per_formula_unit": 0.26, "magnetisation_T": 0.016, "site_moments_μB": {"La1": 0.12, "La2": [0.14, -0.11]}, "spin_polarisation_at_fermi_level_percent": -8, "list_of_orders": [{"order": "weak moments", "energy_meV_per_magnetic_atom": -2.3}, {"order": "parallel spins", "energy_meV_per_magnetic_atom": 0}, {"order": "no moments", "energy_meV_per_magnetic_atom": 4.1}]}, "ground_state": {"method": "r²SCAN", "program": "dft", "energy_above_hull_meV_per_atom": 21}, "notes_on_the_results": {"notes": ["By their coarse meshes of k-points, the list's energies can be several meV off.", "The polarisation is averaged over about 0.1 eV, and is negative since it favours the minority spin.", "The magnetic order is undecided, since a rougher run with opposed spins, which are slight within the atomic spheres, ended near or below parallel spins and wasn't followed up. The values are for the lowest of the other states. Spins are opposed in half of the La1–La2 pairs at 3.51 Å and in none of the La1–La1 pairs at 3.83 Å. DFT often gives a metal weak moments that the real one lacks, so this one's may not be real.", "No state is clearly lower than this one, of those found from eight collinear starts. The list's distances and energies, per La, are from rougher runs with fewer k-points, on the structure relaxed from parallel spins. With the full k-points, and relaxed only where that promised a gain, the best other state whose large spins aren't parallel, which has no moments, lies 5.4 meV per La higher. One rougher run, whose opposed spins are slight within the atomic spheres, ended 2.3 meV per La above parallel spins, and isn't counted among the other states. So parallel spins may lead by less or not at all."]}}